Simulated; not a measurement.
{"formula": "BaCeO3", "space_group": "Imma", "property": "Bader charges", "method": {"name": "r²SCAN, with Bader's analysis of the density", "program": "our DFT code", "known_error": "In our tests on over 100 crystals, our DFT code's and VASP's mean charges of an element differed by 0.01 e in the median, and by about 0.3 e at most, in perchlorates, where our DFT code's match a calculation with all the electrons."}, "notes": ["A Bader charge is not an oxidation state: in a salt it's usually smaller, and in an alloy it also counts how the atoms share the space.", "Our own script averages the atoms' charges, and gives any maximum of the density on a bond between two like atoms of a non-metal or metalloid to those atoms.", "The remaining notes are on the crystal's structure and ground state.", "The gap in r²SCAN is typically 20 to 30% too narrow, by our tests."], "structure": {"cell": {"a": 6.221, "b": 8.777, "c": 6.284}, "sites": [["Ba", "4e", 0, 0.25, 0.4902], ["Ce", "4a", 0, 0, 0], ["O", "4e", 0, 0.25, 0.9162], ["O", "8g", 0.25, 0.0472, 0.25]], "relaxed_in": "r²SCAN", "starting_structure": "a calculated one from the Materials Project"}, "values": {"mean_charges_e": {"Ba": 1.57, "Ce": 2.32, "O": -1.3}, "mean_basin_volumes_Å3": {"Ba": 24.4, "Ce": 15.4, "O": 15.3}}, "ground_state": {"method": "r²SCAN", "program": "our DFT code", "energy_above_hull_meV_per_atom": 0, "magnetic_order": "none"}, "run_times": {"this_property": ["Our DFT code, r²SCAN single point with Bader charges (10 atoms, 6×6×6 k-mesh): 25 s on 4 vCPUs (AMD EPYC)."]}}